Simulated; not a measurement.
{"film": "amorphous In–Ga–Zn oxide (In:Ga:Zn = 4:2:3)", "defect": "one H in an oxygen vacancy", "method": "Plane-wave PAW DFT in VASP 6.6.1, with the potentials In_d, Ga_d_GW, Zn, O and H, at 450 eV, in a periodic amorphous cell of about 72 metal atoms, made self-consistent at the one k-point (¼, ¼, ¼). Each run begins with a rough one in PBEsol, which in a charged cell gives a BRMIX warning, as it starts from neutral atoms. Every run is a single point at a structure that r²SCAN relaxed in our DFT code, in a cell that a learned potential had quenched. A defect's structure is a minimum from a search about one site. It needn't be the lowest there, nor its charge the stable one. The cell has one defect for about 100 O, and a uniform background cancels any charge. Its O are matched to the perfect film's by the least movement, which also names any vacant site, and a distance from the defect is from the nearest of that site and its H. r²SCAN and LAK are meta-GGAs, and HSE06 is a screened hybrid. A shift is a core electron's binding energy, as XPS sees it, less its element's mean in the perfect cell. An initial-state shift has no hole, and is that of the depth of r²SCAN's 1s level, for the metals too. A shift with the hole comes from the cost in total energy of taking an electron from one atom's O 1s, In 3d, Ga 2p or Zn 2p shell and out of the cell, while the valence electrons relax, without spin, and the atoms and the other core electrons are held. That cost less the 1s level's depth is set against its mean over eight O, or two atoms of that metal, drawn at random from the perfect cell, and the difference is added to the initial-state shift. A defect's cell is aligned with the perfect one on the levels of the half of the atoms that lie furthest from the defect. The atoms described are any hydroxyl's O, the nearest metal to any H on metal and, where electrons are trapped, the nearby metal or pair of metals whose spheres gain most s electrons in r²SCAN. Beside an H, those must also match the metals that hold the electrons in our DFT code. If that leaves no O or no metal, the most changed one is added, which is that within 4 Å whose 1s level the defect moves most, up or down. In, Ga and Zn count as bonded to O within 2.65, 2.35 and 2.5 Å, and to H within 2.45, 2.2 and 2.25, and H to O within 1.3.", "film's_making": "The film is modelled by 6 cubic, periodic and stoichiometric cells of 168 atoms, with no surface and no hydrogen of their own. A learned potential cooled each from a melt, at 10 K/ps from 1,900 to 700 K, at no pressure. 2 more of this film's cells were dropped for beginning to crystallise. r²SCAN relaxed the cells to zero pressure, though a cube keeps a shear stress of about 1 GPa, and aged them: it put a vacancy (neutral, and +2) or a proton at each O, or a hydride beside each metal atom, relaxed, undid that and relaxed again, and kept any form that was over 0.04 eV lower with no O–O or metal–metal bond. A wider search can still find lower ones. A sputtered or ALD film isn't made so, and its structure may differ.", "known_errors": "An initial-state shift can have the wrong sign beside a defect: in our first 450 or so defects, r²SCAN's hole added 0.4 to 1.0 eV at a hydroxyl, and took 0.3 to 1.0 eV from a metal with trapped electrons, 0.2 ± 0.1 from a hydride's metal and 0.1 ± 0.2 from an O beside a vacancy. Beside a charged defect that was alone, with no free carriers, the shifts would be roughly 0.2 eV higher for each positive charge and lower for each negative one, which can be 100% of them, and that isn't added. The few drawn atoms leave the zero of the shifts with a hole unsure by about 0.04 eV, or 8% of a shift of 0.5 eV. In five defects' cells, a cutoff of 600 eV or four k-points moved r²SCAN's shifts by at most 0.01 eV, or 2% of their mean size. Between gases, such shifts were within about 5% of those of PySCF with all electrons, though each metal had only two or three gases. No larger cell was tried, and no second code has repeated a film.", "lab_check": "Against hydroxyls' measured O 1s shifts in eight crystalline hydroxides and oxyhydroxides, r²SCAN's were 14% (0.16 eV) off on average, mostly too small, which passes our bar of 25%. LAK's and HSE06's were 12% off. In amorphous InGaZnO₄, ZnGa₂O₄ and ZnAl₂O₄, seven separations of O 1s from a metal's line, less the same in that metal's own oxide, were 92% (0.23 eV) off in r²SCAN, which misses that bar, though the sources themselves scatter by 0.1 to 0.3 eV. The shifts of metal–metal bonds in GaSe and InSe had the right sign and were 33% too small, but are too few for a test. No shift at a vacancy or a hydride was checked.", "series": "XPS shifts: single H atoms in oxygen vacancies in amorphous In–Ga–Zn oxide (In:Ga:Zn = 4:2:3)", "cell": {"name": "cell 2, site 107", "atoms_with_no_defect": "In32 Ga16 Zn24 O96", "side_Å": 12.93, "film's_density_g/cm³": 6.04}, "charge": "+1", "hydrogen_is": "H on metal", "metals_about_the_vacant_site_in_the_perfect_film": "InGaZn2", "atoms_within_4_Å_of_the_defect_or_described_below,_by_their_numbers_in_this_cell,_xyz_in_Å": "the vacant site: -0.32 0.11 0.13; H 167: 0.00 0.00 0.00; Zn 71: 1.30 -1.02 0.42; Zn 51: 0.56 0.58 -1.50; O 118: 2.35 -0.44 -1.40; Ga 42: 0.02 2.32 1.91; O 103: -1.18 1.17 2.64; O 127: 0.34 -1.59 2.51; O 101: 0.51 2.54 -1.57; Ga 40: -1.12 -0.60 2.96; O 75: 1.09 -2.79 -0.45; O 110: 1.78 2.06 1.50; O 99: 0.06 -0.13 -3.18; O 125: -2.67 -1.08 2.02; O 122: 2.87 -0.82 1.53; O 114: -0.75 3.54 0.78; Zn 63: 2.09 3.00 -0.24; In 0: -0.32 -3.19 -1.85; O 163: -2.17 -2.93 -0.91; In 18: -3.51 -1.82 0.20; In 17: -1.43 3.41 -1.31; O 117: -2.94 -0.81 -2.45; O 109: -2.25 2.07 -2.68", "about_this_form": ["The film doesn't go back once this defect is undone, so its changes include a lasting rearrangement."], "atoms": [{"line": "O 1s of atom 163", "is": "the most changed O within 4 Å", "neighbours_(and_how_many_O_each_metal_has)": "Ga at 1.98 Å (6 O), In at 2.06 Å (5 O), In at 2.09 Å (5 O)", "from_the_defect_Å": 3.71, "in_the_perfect_film": "Ga at 1.90 Å (4 O), In at 2.10 Å (5 O), In at 2.11 Å (5 O)", "moved_from_there_Å": 0.31, "initial-state_shift_in_r²SCAN_eV": -0.24, "of_which_the_change_from_the_perfect_film_eV": -0.26, "shift_with_the_hole_eV": {"r²SCAN": -0.28, "LAK": -0.24, "HSE06": -0.25}}, {"line": "Zn 2p of atom 71", "is": "the nearest metal to an H on metal", "neighbours": "O at 1.93, 1.98, 2.17 and 2.37 Å; H at 1.70 Å; nearest metal Zn at 2.61 Å", "from_the_defect_Å": 1.7, "in_the_perfect_film": "O at 1.94, 1.95, 2.06, 2.15 and 2.42 Å; nearest metal Zn at 2.76 Å", "moved_from_there_Å": 0.06, "initial-state_shift_in_r²SCAN_eV": 0.61, "of_which_the_change_from_the_perfect_film_eV": 0.33, "shift_with_the_hole_eV": {"r²SCAN": 0.46, "LAK": 0.45, "HSE06": 0.45}}], "other_atoms_within_4_Å": {"columns": "the atom (and its neighbours), its distance from the defect in Å, its initial-state shift in r²SCAN, and the change in that from the perfect film, in eV", "rows": ["Zn 51 (3 O and 1 H, was 4 O) 1.71 0.58 0.50", "O 118 (InGaZn2) 2.77 -0.14 -0.03", "Ga 42 (4 O) 2.86 0.29 0.00", "O 103 (InGa2) 2.86 0.52 0.10", "O 127 (Ga2Zn2) 2.99 0.93 0.14", "O 101 (In2Zn2) 3.03 0.16 -0.03", "Ga 40 (4 O) 3.03 0.34 0.08", "O 75 (In3Zn) 3.03 0.27 0.11", "O 110 (GaZn3) 3.11 0.44 -0.03", "O 99 (InGaZn) 3.18 -0.28 0.23", "O 125 (In2GaZn) 3.24 0.50 -0.15", "O 122 (Zn4) 3.35 0.16 0.00", "O 114 (In2GaZn) 3.51 0.44 -0.03", "Zn 63 (5 O) 3.67 -0.01 -0.10", "In 0 (5 O) 3.70 0.20 0.03", "In 18 (5 O) 3.73 0.67 0.04", "In 17 (5 O) 3.76 0.25 0.13", "O 117 (InGa2, was In2Ga) 3.79 -0.53 -0.24", "O 109 (In3) 3.93 -0.07 0.18"]}, "initial-state_shifts_in_r²SCAN_of_the_cell's_95_O": {"mean_change_from_the_perfect_film_of_the_13_within_4_Å_eV": 0.0, "greatest_eV": {"here": 0.93, "at_the_same_sites_in_the_perfect_film": 0.79}, "number_over_+0.8_eV": {"here": 1, "at_the_same_sites_in_the_perfect_film": 0}}, "rough_addition_to_the_shifts_beside_the_defect_if_it_were_alone,_with_no_background_or_free_carriers,_as_a_point_charge_in_the_film's_calculated_static_permittivity_eV": 0.2, "mean_seconds_for_one_hole_on_16_vCPUs,_with_the_last_two_starting_from_r²SCAN's_orbitals": {"the start in PBEsol": 206, "r²SCAN": 288, "LAK": 407, "HSE06": 2090}, "run_times": ["r²SCAN ground state, with core levels and field gradients, in VASP, 2 runs (168 atoms): 508 to 690 s each on 16 vCPUs (AMD EPYC, Intel Xeon).", "single points with a core hole in r²SCAN, then LAK, then HSE06, in VASP, 2 runs (168 atoms): 2,884 to 3,098 s each on 16 vCPUs (Intel Xeon).", "LAK ground state, with core levels and field gradients, in VASP (168 atoms): 775 s on 16 vCPUs (AMD EPYC).", "HSE06 ground state, with core levels and field gradients, in VASP (168 atoms): 2,029 s on 16 vCPUs (Intel Xeon)."]}